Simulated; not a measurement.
{"property": "capture of carriers at a defect's level", "host": "monoclinic HfO₂", "formula": "HfO2", "space_group": "P2_1/c", "defect": "Ba on a site of Hf next to an interstitial Cu", "symbol": "Ba_Hf–Cu_i", "level": "(+2/+1)", "series": ["Capture at the levels of Ba_Hf–Cu_i in monoclinic HfO₂", "Capture at the (+2/+1) level of Ba_Hf in monoclinic HfO₂, alone and with a neighbouring defect", "Capture at the (+2/+1) level of Cu_i in monoclinic HfO₂, alone and with a neighbouring defect"], "method": "Every value is calculated by DFT, and not measured, in our plane-wave PAW DFT code. Each is under its method's name: the screened hybrid HSE06; DD-r²SCAN, which is r²SCAN with a share of 1/ε∞ = 0.22 of unscreened exact exchange; the middle-range hybrid HISS; or plain r²SCAN, whose gap is too narrow. The cell has 144 sites, on r²SCAN's lattice, with one mean-value k-point and smooth cutoffs centred on 510 eV (HSE06 and HISS) and 540 eV (DD-r²SCAN and r²SCAN). Each charge's start came from a search of many sites, shapes and spins in r²SCAN and HSE06, on an earlier build. HSE06 relaxed those starts. To find two states that a downhill path joins, one charge's structure is then given the other charge and relaxed. Each method relaxed both states at those spins, and followed each along the line through the minima, with closed shells kept unpolarised. Lower electronic states were searched for at both minima's structures, and not at the other points. The points take a looser SCF tolerance than the default, which moved a test's energy by under 0.2 meV. Where the carrier leaves its orbital on the defect, the difference of the two curves is extended as a straight line. Levels have Kumagai and Oba's correction (Phys. Rev. B 89, 195205), and count from that method's own band edges. The ions beyond the cell are added, as a second vibration that a point charge displaces, to the relaxation energies, Huang–Rhys factors, light, barriers and cross-sections. Cross-sections follow Alkauskas, Yan and Van de Walle (Phys. Rev. B 90, 075202), on each method's anharmonic curves. All take HSE06's electron–phonon coupling with the bands within 26 meV of the edge, uncorrected for the cell's charge, and a point charge's Sommerfeld factor at HSE06's harmonic mean mass. That analysis is by our own code. There is no spin–orbit coupling, dispersion term, vibrational entropy or narrowing of the gap by vibrations.", "lab_check": {"result": "This kind missed most of the marks that were set before it was compared with measurements. Only its levels passed. The figures are HSE06's, mostly for Si, Ge and GaN, and no gate oxide or silicon nitride was checked.", "levels": "Passed in HSE06 and DD-r²SCAN, and missed in the other two. 55 of 57 were found, and missed by 0.13 eV on average (10% of the gap), and by up to 0.67. DD-r²SCAN's missed by 0.13, HISS's by 0.18 and r²SCAN's by 0.28. Differences within a host missed by 0.14 eV, which is 90% of their mean size, though those over 0.2 eV had the right sign in 93% of pairs. The only three in oxides (Ga₂O₃ and ZnO) were all about 0.4 eV too shallow (34 to 71% of their depth). HSE06's gaps of GaN and AlN are 8% too narrow, and the other hybrids' 5 to 16% too wide. Oxides' gaps may be further off.", "relaxation_energies": "Missed. 20 were too large by 0.17 eV on average (53% of the measured mean), as an offset and not a factor, and the other hybrids' were larger still. In GaN about 0.07 eV of that comes from how the measured ones are defined. Changes within a host were good to 28%, and those over 0.1 eV had the right sign in 96% of pairs. Ten phonon energies were 37% too low, largely as they leave out the ions beyond the cell.", "light": "Missed. All 16 energies were too low, by 0.45 eV on average (17%; DD-r²SCAN's missed by 12% and HISS's by 11%) and by up to 1.3 in ZnO, though changes over 0.2 eV within a host all had the right sign. Ten widths in GaN were within 11% on average, but their order was unreliable.", "cross_sections": "Missed badly. 30 of 44 got a value. The 16 that release under three times their relaxation energy were off by a median factor of 10, and by up to 10⁵. The other 14 were off by a median factor of about 6,000, and by up to 10¹⁰ or more, nearly all too low, as were all 7 at attractive centres.", "barriers": "Missed. The cross-sections' own had a value for only 11, which missed by 0.02 eV on average, or as much as their size. Of the 16 classical barriers on the curves, 8 were under 0.1 eV, and the rest were 0.12 to 2.3 eV. So a high barrier or a small cross-section here doesn't show that the real capture is slow."}, "known_error": "A random sample, of 69 levels of 25 defects, was repeated in HSE06 in a cell about twice as large, at one k-point. In gaps over 2 eV the levels moved by 0.3% of the gap on average, the relaxation energies by 1.5% of their mean and the barriers by 5% of theirs. In narrower gaps those were 1.3%, 7% and 27%, the last mostly in a few cases. Cross-sections typically moved under twofold, but at worst by over 10⁵ (in Ge). By the later, fuller set of those repeats, about one in nine distances between the minima, and one in seven Huang–Rhys factors, moved by 10% or more. Searching 26 crossings in all coordinates changed their barriers by about 20% of their mean, and lowered 5 by over 0.1 eV. In a small cell, VASP's HSE06 repeated 172 sums of the two relaxation energies to 0.3% of their mean in the wider gaps, and to 0.5% in the narrower. In one more it ended in another electronic state, and was 55% higher. A barrier that rests on an extended curve is rough. Searching 61 defects again, with three times the random moves, found a lower state at 7 of their 183 stable charges (4%).", "definitions": "Q is the mass-weighted distance along the straight line from the higher charge's minimum (x = 0) to the lower's (x = 1). A charge's relaxation energy is its energy at the other's structure above its own minimum. Its phonon energy is from the cell's curvature along Q about that minimum, and its Huang–Rhys factor counts the phonons in its relaxation. A barrier on the curves is the least classical energy at which the two states meet, with the carrier at its band's edge. Tunnelling or a crossing off the line can make a real activation energy far lower, and a repulsive centre's field adds to it. Marcus's is (released − λ)²/4λ, for the mean relaxation energy λ, where the two are within twofold. A capture is inverted if it releases more than the final charge's relaxation energy. Light's energies are vertical ones, between the level and that band's edge. They're given where they lie in the gap and both charges keep the carrier on the defect, and don't show that it glows. A width is at half height, for a Gaussian. It takes one vibration along the line for all those in the cell, and so is narrower than they would give wherever soft and stiff ones both take part. A cross-section is for direct capture by many phonons alone, into one final structure, and is the coefficient over √(3kT/m), with the density-of-states mass. It leaves out capture through excited or hydrogen-like states, other vibrations, Auger capture and light, so a real one can be far larger. The carrier is taken to be in its band, though many oxides trap holes by themselves. A host's atom between the sites, with an empty site beside it, has sometimes just swung aside by about 1 Å, with its bonds whole. A small v is a vacancy.", "notes_with_values_in_HSE06_unless_they_name_another_method": ["In this host HSE06 traps a hole with no defect, about 0.11 eV from its band's edge. So a defect binds one only by as much as its level is deeper than that.", "Some of these results are doubtful; see the notes after them."], "band_gap_eV": {"HSE06": 5.72, "DD-r²SCAN": 6.58, "HISS": 6.58, "r²SCAN": 4.59}, "level_above_valence_band_eV": {"HSE06": 0.92, "DD-r²SCAN": 1.23, "HISS": 1.21, "r²SCAN": 0.6}, "distance_between_the_minima_u½Å": {"HSE06": 2.2, "DD-r²SCAN": 2.21, "HISS": 2.22, "r²SCAN": 2.08}, "longest_move_of_an_atom_Å": {"HSE06": 0.14, "DD-r²SCAN": 0.14, "HISS": 0.14, "r²SCAN": 0.13}, "part_of_each_relaxation_energy_from_ions_beyond_the_cell_eV": 0.28, "states": [{"charge": 2, "net_spin_μB": 1, "structure_in_HSE06": "One Cu lies between the sites, with 4 O at 1.80 to 1.82 Å and 2 Hf at 2.58 to 2.59 Å. One Ba lies 0.43 Å from a 7-fold site of Hf, with 8 O at 2.35 to 3.25 Å. Those two atoms are 3.21 Å apart.", "relaxation_energy_eV": {"HSE06": 1.02, "DD-r²SCAN": 1.07, "HISS": 1.15, "r²SCAN": 0.82}, "phonon_energy_meV": {"HSE06": 38, "DD-r²SCAN": 39, "HISS": 40, "r²SCAN": 35}, "Huang_Rhys_factor": {"HSE06": 23.0, "DD-r²SCAN": 24.0, "HISS": 25.0, "r²SCAN": 19.0}}, {"charge": 1, "net_spin_μB": 2, "structure_in_HSE06": "One Cu lies between the sites, with 4 O at 1.90 to 1.93 Å and 2 Hf at 2.55 to 2.56 Å. One Ba lies 0.40 Å from a 7-fold site of Hf, with 8 O at 2.36 to 3.26 Å. Those two atoms are 3.14 Å apart.", "relaxation_energy_eV": {"HSE06": 1.14, "DD-r²SCAN": 1.18, "HISS": 1.26, "r²SCAN": 0.97}, "phonon_energy_meV": {"HSE06": 37, "DD-r²SCAN": 38, "HISS": 39, "r²SCAN": 35}, "Huang_Rhys_factor": {"HSE06": 26.0, "DD-r²SCAN": 27.0, "HISS": 28.0, "r²SCAN": 23.0}}], "electron_capture": {"reaction": "Ba_Hf–Cu_i(+2) + e⁻ → Ba_Hf–Cu_i(+1)", "centre": "attractive", "energy_released_eV": {"HSE06": 4.8, "DD-r²SCAN": 5.35, "HISS": 5.36, "r²SCAN": 3.98}, "barrier_on_the_curves_eV": {"HSE06": "over 2.5", "DD-r²SCAN": "over 2.5", "HISS": "over 2.5"}, "Marcus's_barrier_eV": {"HSE06": "over 2.5", "DD-r²SCAN": "over 2.5", "HISS": "over 2.5", "r²SCAN": "over 2.5"}, "emitted_light_eV": {"HSE06": 3.66, "DD-r²SCAN": 4.17, "HISS": 4.11, "r²SCAN": 3.01}, "its_width_at_0_K_eV": {"HSE06": 0.57, "DD-r²SCAN": 0.58, "HISS": 0.61, "r²SCAN": 0.53}, "absorbed_light_that_frees_the_carrier_eV": {"DD-r²SCAN": 6.41, "HISS": 6.51}, "doubts_on_the_cross_section": "In HSE06 the capture releases over three times its relaxation energy, where one vibration gives far too little, and other routes usually take over. An attractive centre often captures much faster through its hydrogen-like states.", "direct_multiphonon_cross_section_at_300_K_cm²": {"HSE06": "under 1e-24", "DD-r²SCAN": "under 1e-24", "HISS": "under 1e-24", "r²SCAN": "under 1e-24"}, "in_HSE06": {"coupling_eV_per_u½Å": 0.0043, "coupling_taken_at": "Ba_Hf–Cu_i(+1)", "Sommerfeld_factor_at_300_K": 21.0}}, "hole_capture": {"reaction": "Ba_Hf–Cu_i(+1) + h⁺ → Ba_Hf–Cu_i(+2)", "centre": "repulsive", "energy_released_eV": {"HSE06": 0.92, "DD-r²SCAN": 1.23, "HISS": 1.21, "r²SCAN": 0.6}, "barrier_on_the_curves_eV": {"HSE06": 0.0, "DD-r²SCAN": 0.01, "HISS": 0.0, "r²SCAN": 0.02}, "Marcus's_barrier_eV": {"HSE06": 0.01, "DD-r²SCAN": 0.0, "HISS": 0.0, "r²SCAN": 0.02}, "emitted_light_eV": {"DD-r²SCAN": 0.17, "HISS": 0.06}, "absorbed_light_that_frees_the_carrier_eV": {"HSE06": 2.06, "DD-r²SCAN": 2.41, "HISS": 2.47, "r²SCAN": 1.57}, "direct_multiphonon_cross_section_at_300_K_cm²": {"HSE06": 1.6e-17, "DD-r²SCAN": 1.6e-17, "HISS": 1.6e-17, "r²SCAN": 9.6e-18}, "its_range_among_the_hybrids_in_decades": 0.0, "in_HSE06": {"coupling_eV_per_u½Å": 0.025, "coupling_taken_at": "Ba_Hf–Cu_i(+2)", "Sommerfeld_factor_at_300_K": 0.0014, "coefficient_at_300_K_cm³_per_s": 1e-10, "cross_section_cm²": {"150 K": 2.5e-18, "450 K": 3.4e-17}, "its_activation_energy_near_300_K_eV": 0.06}}, "agreement_between_methods": {"the_level_lies": {"in the gap's lower half": "HSE06, DD-r²SCAN, HISS and r²SCAN"}, "the_lower_barrier_on_the_curves_is": {"the hole's": "HSE06, DD-r²SCAN, HISS and r²SCAN"}, "the_electron's_capture_is": {"inverted": "HSE06, DD-r²SCAN, HISS and r²SCAN"}, "the_hole's_capture_is": {"not inverted": "HSE06 and r²SCAN", "inverted": "DD-r²SCAN and HISS"}, "range_of_λ_among_the_hybrids_as_percent_of_its_mean": 11}, "atoms_in_HSE06": {"orbital_that_takes_the_carrier": "By Löwdin's projections at x = 0.5 and one k-point, which can make like atoms differ, it has 37% on Cu1 (mostly d), 14% on O3 (mostly p), 14% on O2 (mostly p), 13% on O1 (mostly p) and 13% on O4 (mostly p), and 1% on the half of the atoms that is furthest from the defect.", "bonds_and_near_distances_that_change_most_Å_from_+2_to_+1": ["Hf3–O1 2.266 → 2.143", "O3–Cu1 1.811 → 1.926", "O4–Cu1 1.817 → 1.924", "O2–Cu1 1.807 → 1.910", "O1–Cu1 1.804 → 1.895", "Hf4–O4 2.302 → 2.211"], "columns": "atom | place at x = 0, in Å from the defect's middle | move to x = 1, in Å | moments at x = 0 and 1, in μB | Bader charges likewise", "nearest_atoms": ["Cu1 | 0.51 -1.39 0.62 | -0.02 0.04 -0.01 | 0.00 0.64 | 1.24 1.09", "Ba1 | -0.51 1.39 -0.62 | 0.00 -0.03 0.00 | 0.04 0.04 | 1.59 1.58", "O1 | 0.57 -0.74 -1.06 | -0.01 0.01 -0.12 | 0.00 0.08 | -1.20 -1.30", "O2 | 0.16 0.15 1.49 | -0.04 0.10 0.09 | 0.00 0.08 | -1.20 -1.31", "O3 | 0.96 -2.96 -0.17 | 0.04 -0.06 -0.04 | 0.00 0.09 | -1.21 -1.32", "O4 | 0.48 -2.16 2.26 | 0.01 -0.01 0.08 | 0.00 0.08 | -1.22 -1.33", "O5 | -1.64 2.76 -2.16 | 0.01 0.00 0.01 | 0.00 0.00 | -1.38 -1.38", "O6 | 1.72 2.16 -0.10 | -0.02 0.01 0.02 | 0.44 0.43 | -1.08 -1.09", "O7 | -2.04 2.80 0.76 | 0.01 0.01 0.00 | 0.00 0.00 | -1.38 -1.39", "Hf1 | 2.45 -1.57 -1.08 | -0.06 -0.02 -0.01 | 0.00 0.00 | 2.71 2.71", "O8 | -1.90 -0.07 -2.23 | -0.02 0.01 -0.01 | 0.01 0.01 | -1.39 -1.40", "Hf2 | -1.47 -1.06 2.25 | 0.05 0.01 0.01 | 0.00 0.00 | 2.72 2.71", "O9 | -1.81 -2.56 0.73 | 0.02 0.00 0.00 | 0.00 0.00 | -1.41 -1.41", "O10 | 2.86 -0.15 0.50 | -0.02 0.00 -0.01 | 0.00 0.00 | -1.40 -1.40", "Hf3 | -0.32 -1.17 -3.10 | 0.02 0.02 0.00 | 0.00 0.01 | 2.79 2.78", "Hf4 | 1.27 -1.47 4.31 | -0.01 -0.03 -0.01 | 0.00 0.00 | 2.78 2.78"]}, "curves_in_HSE06": {"columns": "x | Q in u½Å | the cell's energy in eV above its own minimum, of Ba_Hf–Cu_i(+2) | of Ba_Hf–Cu_i(+1). Brackets mark a point that the curve leaves out, as one charge's electrons are changing their state there or before it, and a dash one that wasn't obtained.", "points": ["-1.62 | -3.57 | 2.623 | 6.569", "-1.22 | -2.69 | 1.419 | 4.586", "-0.83 | -1.82 | 0.618 | 3.005", "-0.42 | -0.92 | 0.153 | 1.767", "0.00 | 0.00 | 0.000 | 0.852", "0.25 | 0.55 | 0.050 | 0.472", "0.50 | 1.10 | 0.195 | 0.207", "0.75 | 1.65 | 0.427 | 0.051", "1.00 | 2.20 | 0.738 | 0.000", "1.41 | 3.11 | 1.199 | 0.135", "1.88 | 4.12 | 1.660 | 0.592", "2.36 | 5.18 | 2.438 | 1.394", "2.86 | 6.30 | 3.606 | 2.593"]}, "host_crystal": {"primitive_cell_Å": ["5.1136 0.0000 -0.0068", "0.0000 5.1816 0.0000", "-0.8647 0.0000 5.2237"], "supercell_matrix": [[-1, 2, -1], [1, 2, 1], [2, -1, -1]], "nearest_image_Å": 12.4, "means_over_directions_in_r²SCAN": {"optical_permittivity": 4.55, "static_permittivity": 17.6, "mean_longitudinal_optical_phonon_meV": 83}, "masses_of_one_band_and_valley_in_HSE06": {"electron": {"density_of_states": 1.6, "harmonic_mean": 1.3}, "hole": {"density_of_states": 3.1, "harmonic_mean": 2.7}}}, "notes_on_the_results": {"notes_with_values_in_HSE06_unless_they_name_another_method": ["The search for starts, in HSE06 or r²SCAN, met a state a little under its own lowest Ba_Hf–Cu_i(+2), at this charge or another, in which the host had rearranged further or another defect had formed. That state wasn't taken as a start.", "In the search for starts Ba_Hf–Cu_i(+1) had another spin within 0.1 eV, so its spin is undecided.", "In r²SCAN the search's lowest Ba_Hf–Cu_i(+1) had a net spin of 0 μB, but that method's values here are at HSE06's spin.", "At the other charge's structure Ba_Hf–Cu_i(+1) has a lower electronic state than the one whose values are given: by 0.15 eV in r²SCAN (net spin 1.2 μB)."]}, "run_times": ["HSE06 relaxation and search for lower electronic states in our DFT code, 3 runs (145 atoms): 33 to 52 s each on one H100.", "HSE06 in our DFT code: both charges' relaxations, the points of both curves, and the searches for lower electronic states (145 atoms): 318 s on one H100.", "HSE06 relaxation of the perfect supercell, and band edges in the primitive cell, in our DFT code (144 atoms): 19 s on one H200.", "HSE06 electron–phonon couplings with the band edges in our DFT code (145 atoms): 204 s on one H100.", "DD-r²SCAN in our DFT code: both charges' relaxations, the points of both curves, and the searches for lower electronic states (145 atoms): 441 s on one H100.", "DD-r²SCAN relaxation of the perfect supercell, and band edges in the primitive cell, in our DFT code (144 atoms): 17 s on one H200.", "HISS in our DFT code: both charges' relaxations, the points of both curves, and the searches for lower electronic states (145 atoms): 379 s on one H100.", "HISS relaxation of the perfect supercell, and band edges in the primitive cell, in our DFT code (144 atoms): 49 s on one H200.", "r²SCAN in our DFT code: both charges' relaxations, the points of both curves, and the searches for lower electronic states (145 atoms): 2,010 s on 32 vCPUs (AMD EPYC 9755).", "r²SCAN relaxation of the perfect supercell, and band edges in the primitive cell, in our DFT code (144 atoms): 20 s on 32 vCPUs (AMD EPYC)."]}